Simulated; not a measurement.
{"reaction": "[Bi(H₂PO₄)(H₂O)₇]²⁺ + H₂PO₄⁻ ⇌ [Bi(H₂PO₄)₂(H₂O)₄]⁺ + 3 H₂O", "what": "Binding of H₂PO₄⁻, to give Bi(III) with 2 × phosphate, at a net charge of +1", "ligand": {"name": "phosphate", "as_a_neutral_molecule": "H₃PO₄", "SMILES_without_its_movable_protons,_and_with_its_donors_numbered": "[O-:1]P([O-:2])([O-:3])=[O:4]"}, "about": "An equilibrium in water at 25 °C and infinite dilution, of the sort that decides what wet etches, cleans and polishes dissolve and keep in solution. A complex here has one central atom, and is given in its lowest form found, with whatever number of bound waters that has. Ions and ligands are crossed to fill series, so many of these species would really precipitate, polymerise or react further, or form too slowly to be seen, and none of that is considered.", "series": ["Binding of H₂PO₄⁻, to give M(III) with 2 × phosphate, at a net charge of +1", "Binding of L, with a charge of −1, to give Bi(III) with 2 × L, at a net charge of +1", "Binding of H₂PO₄⁻, to give Bi(III) with n × phosphate, at a net charge of +3 − n"], "method": {"solvent": "There are two models of the water, both inside a continuum. The fuller one gives each solute 12 explicit outer waters, beyond any that are bound to its centre. The other has no outer waters. The continuum has no hydrogen bonds, and hydrates small or highly charged ions too weakly, so without outer waters a reaction that neutralises charge is often too favourable by many powers of ten.", "structures": "The learned potential OrbMol-v2, with a cheap continuum and corrections from DFT, searched the number of bound waters, the donors, the protons' places, the shape and the conformation. The lowest forms were then relaxed in B3LYP-D4 by PySCF, in C-PCM water with SMD's radii, with def2-SVP on H to F, def2-TZVP on heavier atoms (less the main groups' f functions), and diffuse functions on N, chalcogens and halogens. They were ranked by their free energy in ωB97M-V, the main method, less 8 kJ/mol for each bound water, which is our estimate of its gain from outer waters. The lowest was given outer waters, as were any close second and any likely form with one or two more bound waters, which may last only among outer ones. The lowest of those was then taken, by that method and the potential's vibrations, or by DFT's own where those were in doubt. It's used in every method. The model with no outer waters uses the form from which that cluster was begun, which needn't be its own lowest. Except under its clusters, a species is described below as it is with no outer waters.", "outer_waters": "The learned potential searched about 250 arrangements of the outer waters on that form, and B3LYP-D4 relaxed the whole of the likeliest cluster in which the solute keeps its protons and ligands. Its vibrations are from one-sided differences of DFT's forces, less the potential's estimate of their anharmonic error. A solute X has the chemical potential of X(H₂O)₁₂, less that of (H₂O)₁₂ at a twelfth of the liquid's concentration. One minimum so stands for the liquid's many arrangements. Bound waters may come off as it relaxes, which leaves more than 12 outer ones, and those further ones are subtracted at water's own chemical potential. The solute's conformation isn't searched again among the waters, so it may keep an inner hydrogen bond that they would really open. A free ligand, or an ion with only water's ligands, usually has the mean of two or three independent searches. Any CCSD(T) value with outer waters is ωB97M-V's, plus what CCSD(T) changes in the reaction without them, in which each proton is for this counted as H₃O⁺ less H₂O. There is none if a species has another form among the waters.", "free_energies": "All methods share the terms for nuclear motion: a rigid rotor with B3LYP-D4's unscaled harmonic vibrations, from differences of its forces, with Grimme's free-rotor entropy for modes under about 100 cm⁻¹. Small imaginary wavenumbers, which waters' nearly free turns often give, count as real. The terms include the spin's multiplicity and the symmetry number, which for a complex and its clusters is that of its donors on the nearest ideal polyhedron, halved if it's chiral and its ligand isn't. A linear complex has the whole molecule's, if that is larger. Other forms, conformers and orbital degeneracy aren't counted. Solutes are at 1 mol/L, and water is the pure liquid.", "energies": "Final energies are single points by PySCF, in the def2-TZVPD basis with density fitting, in SMD's continuum of water at 25 °C, with SMD18's radii for Br and I and at least 2 Å for each metal. Elements past Kr have def2's scalar-relativistic core potentials, and there is no other relativity, no spin–orbit coupling and no counterpoise correction. The second continuum is C-PCM, with 1.2 times the van der Waals radii (1.32 Å for H, and at least 2.4 Å for metals) and no surface tensions. The values in a vacuum are on the same structures. There most ions with two or more negative charges don't bind their last electrons, which only the basis holds in.", "water": "With outer waters, a water molecule's chemical potential is the step from (H₂O)₁₂ to (H₂O)₁₃, by the means of about 16 searches of each. Without them, it's that of one molecule in the continuum, at 55.34 mol/L.", "properties": "Charges, spins and Wiberg's bond orders are of ωB97M-V's orbitals in SMD, in intrinsic atomic orbitals that are built on the free atoms' Hartree–Fock orbitals. The frontier levels are that calculation's too, where the lowest empty one is often a diffuse state, and the dipole is about the centre of mass.", "tests": "Of 464 species that were searched again with twice the starts, 13 came out over 14 kJ/mol lower with outer waters, which is 2.5 powers of ten in a constant, and 13 as much higher. The largest fall was 25 kJ/mol. Of 925 searches of outer waters on ions that had several, 1 ended over 25 kJ/mol above their middle one, or the lower of two. Such a stray is left out, but wouldn't be noticed in a complex with a ligand, which nearly always has only one. In 189 reactions with no outer waters, ωB97M-V/def2-QZVPPD was 2.9 kJ/mol from the main method on average (4.2% of their free energies' mean size). In 189 reactions with no outer waters, ωB97M-V by Psi4 was 0.9 kJ/mol from the main method on average (1.3% of their free energies' mean size).", "runs": "The runs below include those on rival forms, whose warnings needn't apply to the forms that are used."}, "results": [{"model": "with 12 outer waters", "equation": "[Bi(H₂PO₄)(H₂O)₇]²⁺ + H₂PO₄⁻ ⇌ [Bi(H₂PO₄)₂(H₂O)₄]⁺ + 3 H₂O", "known_error": "Against 553 binding constants that were measured, or follow from measured constants, ωB97M-V's values with 12 outer waters were 2.5 powers of ten off on average (50% of their mean size), with a mean error of +1.8. The other methods' average misses were: PBE0-D3(BJ) 3.3, r²SCAN-D4 2.9, CCSD(T) 2.5 (on 131). Between like-charged cases that differ only in the ion or the ligand, the 2741 changes were off by 67% of their measured mean size, and 92% of the 1754 of a power of ten or more had the right sign. Within one oxidation state, the 2708 changes were off by 67% of their measured mean size, and 92% of the 1736 of a power of ten or more had the right sign. The check of ωB97M-V, whose marks were 2 powers of ten, 50% and 85%, was missed. For the 270 with a ligand that we class, like this one, as binding by one donor, the mean error was +0.3, with a standard deviation of 1.9. For the 137 with this case's charges, the mean error was +1.3, with a standard deviation of 2.0. For the 3 with this ion, the mean error was +3.4. For the 30 with this ligand, the mean error was −0.5, with a standard deviation of 2.0.", "scatter": "Independent searches of one solute's outer waters scatter by about 6 kJ/mol, which here is a standard deviation of about 1.5 in the value.", "log₁₀ K of binding": {"ωB97M-V": 2.4, "PBE0-D3(BJ)": 4.2, "r²SCAN-D4": 1.5}, "agreement": "The 3 methods agree in sign, and span 2.7, or 112% of ωB97M-V's value. They share the structures and the model of the water, whose errors aren't in that spread."}, {"model": "with no outer waters", "equation": "[Bi(H₂PO₄)(H₂O)₇]²⁺ + H₂PO₄⁻ ⇌ [Bi(H₂PO₄)₂(H₂O)₄]⁺ + 3 H₂O", "known_error": "Against 553 binding constants that were measured, or follow from measured constants, ωB97M-V's values with no outer waters were 9.3 powers of ten off on average (185% of their mean size), with a mean error of +9.3. The other methods' average misses were: PBE0-D3(BJ) 10.0, r²SCAN-D4 10.1, LC-ωPBE-D3(BJ) 10.4, CCSD(T) 9.1 (on 188). Between like-charged cases that differ only in the ion or the ligand, the 2741 changes were off by 121% of their measured mean size, and 93% of the 1754 of a power of ten or more had the right sign. Within one oxidation state, the 2708 changes were off by 120% of their measured mean size, and 93% of the 1736 of a power of ten or more had the right sign. The check of ωB97M-V, whose marks were 2 powers of ten, 50% and 85%, was missed. For the 270 with a ligand that we class, like this one, as binding by one donor, the mean error was +6.9, with a standard deviation of 5.1. For the 137 with this case's charges, the mean error was +7.7, with a standard deviation of 4.2. For the 3 with this ion, the mean error was +9.9. For the 30 with this ligand, the mean error was +6.5, with a standard deviation of 3.8.", "log₁₀ K of binding": {"ωB97M-V": 10.5, "PBE0-D3(BJ)": 11.4, "r²SCAN-D4": 10.1, "LC-ωPBE-D3(BJ)": 12.3}, "agreement": "The 4 methods agree in sign, and span 2.2, or 21% of ωB97M-V's value. They share the structures and the model of the water, whose errors aren't in that spread.", "in_another_continuum": {"ωB97M-V in C-PCM": 13.0}}], "free_energy's_parts_kJ_per_mol": {"ωB97M-V energy in a vacuum": -793.2, "ωB97M-V SMD solvation": 754.5, "B3LYP-D4 nuclear motion, with spin and symmetry": -21.5, "total with no outer waters": -60.2, "ωB97M-V change to the model with outer waters": 46.3, "total with 12 outer waters": -13.9}, "species": [{"species": "[Bi(H₂PO₄)(H₂O)₇]²⁺", "spin": "singlet", "coordination_number": 8, "shape": "square antiprismatic", "bonds_to_the_centre": [{"donor": "phosphoryl O of H₂PO₄", "B3LYP-D4_lengths_Å": [2.355], "ωB97M-V_bond_orders": [0.35]}, {"donor": "H₂O", "B3LYP-D4_lengths_Å": [2.507, 2.521, 2.537, 2.544, 2.55, 2.576, 2.576], "ωB97M-V_bond_orders": [0.24, 0.23, 0.22, 0.23, 0.22, 0.2, 0.2]}], "ωB97M-V_charges_e": {"Bi": 1.83, "H₂PO₄": -0.66, "H₂O, on average": 0.12}, "the_ligands'_movable_protons_are_on": {"phosphoryl O": 2}, "most_positive_proton": {"on": "O", "ωB97M-V_charge_e": 0.441, "B3LYP-D4_bond_length_Å": 0.973}, "ωB97M-V_levels_eV": {"highest filled": -10.695, "lowest empty": 0.435}, "ωB97M-V_dipole_D": 16.58, "ωB97M-V_SMD_solvation_energy_kJ_per_mol": -976.7, "B3LYP-D4_zero_point_energy_kJ_per_mol": 549.5, "symmetry_number": 1, "searched": {"relaxations by the learned potential": 660, "constitutions ranked by DFT": 86, "forms that DFT began to relax": 17}, "other_forms": [{"form": "[Bi(H₂PO₄)(H₂O)₆]²⁺", "spin": "singlet", "shape": "capped trigonal prismatic", "donors": {"phosphoryl O of H₂PO₄": 1, "H₂O": 6}, "the_ligands'_movable_protons_are_on": {"phosphoryl O": 2}, "free_energy_above_it_with_no_outer_waters_kJ_per_mol": {"ωB97M-V": -0.2, "PBE0-D3(BJ)": 0.1, "r²SCAN-D4": 4.3, "LC-ωPBE-D3(BJ)": -3.4}}, {"form": "[Bi(H₂PO₄)(H₂O)₅]²⁺", "spin": "singlet", "shape": "pentagonal pyramidal", "donors": {"phosphoryl O of H₂PO₄": 1, "H₂O": 5}, "the_ligands'_movable_protons_are_on": {"phosphoryl O": 2}, "free_energy_above_it_with_no_outer_waters_kJ_per_mol": {"ωB97M-V": 3.1, "PBE0-D3(BJ)": 3.7, "r²SCAN-D4": 10.9, "LC-ωPBE-D3(BJ)": -3.2}}], "forms_compared_with_outer_waters": {"about": "Each is from its own search, and as DFT left it. Their free energies are by ωB97M-V and the learned potential's vibrations, and are unsure by about 10 kJ/mol. ", "forms": [{"form": "[Bi(H₂PO₄)(H₂O)₇]²⁺", "spin": "singlet", "shape": "dodecahedral", "donors": {"phosphoryl O of H₂PO₄": 1, "H₂O": 7}, "the_ligands'_movable_protons_are_on": {"phosphoryl O": 2}, "free_energy_kJ_per_mol": 0}, {"form": "[Bi(H₂PO₄)(H₂O)₆]²⁺", "spin": "singlet", "shape": "pentagonal bipyramidal", "donors": {"phosphoryl O of H₂PO₄": 1, "H₂O": 6}, "the_ligands'_movable_protons_are_on": {"phosphoryl O": 2}, "free_energy_kJ_per_mol": 10}]}, "its_clusters_with_outer_waters": [{"hydrogen_bonds_given_to_the_outer_waters": 14, "hydrogen_bonds_taken_from_them": 7, "ωB97M-V_charge_on_them_e": 0.58, "B3LYP-D4_bonds_to_the_centre_Å": {"phosphoryl O of H₂PO₄": [2.309], "H₂O": [2.433, 2.517, 2.571, 2.603, 2.62, 2.625, 2.64]}, "ωB97M-V_chemical_potential_less_that_with_no_outer_waters_kJ_per_mol": -41.7}]}, {"species": "H₂PO₄⁻", "spin": "singlet", "the_ligands'_movable_protons_are_on": {"phosphoryl O": 2}, "most_positive_proton": {"on": "O", "ωB97M-V_charge_e": 0.425, "B3LYP-D4_bond_length_Å": 0.972}, "ωB97M-V_most_negative_donor's_charge_e": -1.15, "ωB97M-V_levels_eV": {"highest filled": -10.237, "lowest empty": 0.925}, "ωB97M-V_dipole_D": 7.3, "ωB97M-V_SMD_solvation_energy_kJ_per_mol": -314.3, "B3LYP-D4_zero_point_energy_kJ_per_mol": 95.9, "symmetry_number": 1, "searched": {"relaxations by the learned potential": 176, "constitutions ranked by DFT": 1, "forms that DFT began to relax": 2}, "its_clusters_with_outer_waters": [{"hydrogen_bonds_given_to_the_outer_waters": 2, "hydrogen_bonds_taken_from_them": 7, "ωB97M-V_charge_on_them_e": -0.21, "ωB97M-V_chemical_potential_less_that_with_no_outer_waters_kJ_per_mol": -25.5}, {"hydrogen_bonds_given_to_the_outer_waters": 2, "hydrogen_bonds_taken_from_them": 8, "ωB97M-V_charge_on_them_e": -0.24, "ωB97M-V_chemical_potential_less_that_with_no_outer_waters_kJ_per_mol": -30.9}, {"hydrogen_bonds_given_to_the_outer_waters": 2, "hydrogen_bonds_taken_from_them": 6, "ωB97M-V_charge_on_them_e": -0.21, "ωB97M-V_chemical_potential_less_that_with_no_outer_waters_kJ_per_mol": -27.9}]}, {"species": "[Bi(H₂PO₄)₂(H₂O)₄]⁺", "spin": "singlet", "coordination_number": 6, "shape": "distorted pentagonal pyramidal", "bonds_to_the_centre": [{"donor": "phosphoryl O of H₂PO₄", "B3LYP-D4_lengths_Å": [2.19, 2.341], "ωB97M-V_bond_orders": [0.52, 0.36]}, {"donor": "H₂O", "B3LYP-D4_lengths_Å": [2.479, 2.494, 2.539, 2.562], "ωB97M-V_bond_orders": [0.27, 0.26, 0.21, 0.2]}], "ωB97M-V_charges_e": {"Bi": 1.86, "H₂PO₄, on average": -0.65, "H₂O, on average": 0.11}, "the_ligands'_movable_protons_are_on": {"phosphoryl O": 4}, "most_positive_proton": {"on": "O", "ωB97M-V_charge_e": 0.447, "B3LYP-D4_bond_length_Å": 0.974}, "ωB97M-V_levels_eV": {"highest filled": -10.933, "lowest empty": 0.332}, "ωB97M-V_dipole_D": 20.4, "ωB97M-V_SMD_solvation_energy_kJ_per_mol": -444.1, "B3LYP-D4_zero_point_energy_kJ_per_mol": 463.9, "symmetry_number": 1, "searched": {"relaxations by the learned potential": 308, "constitutions ranked by DFT": 32, "forms that DFT began to relax": 9}, "other_forms": [{"form": "[Bi(H₂PO₄)₂(H₂O)₅]⁺", "spin": "singlet", "shape": "pentagonal bipyramidal", "donors": {"phosphoryl O of H₂PO₄": 2, "H₂O": 5}, "the_ligands'_movable_protons_are_on": {"phosphoryl O": 4}, "free_energy_above_it_with_no_outer_waters_kJ_per_mol": {"ωB97M-V": 13.9, "PBE0-D3(BJ)": 12.4, "r²SCAN-D4": 10.7, "LC-ωPBE-D3(BJ)": 16.4}}, {"form": "[Bi(H₂PO₄)₂(H₂O)₃]⁺", "spin": "singlet", "shape": "square pyramidal", "donors": {"phosphoryl O of H₂PO₄": 2, "H₂O": 3}, "the_ligands'_movable_protons_are_on": {"phosphoryl O": 4}, "free_energy_above_it_with_no_outer_waters_kJ_per_mol": {"ωB97M-V": 7.8, "PBE0-D3(BJ)": 4.6, "r²SCAN-D4": 9.8, "LC-ωPBE-D3(BJ)": 2.6}}], "B3LYP-D4_harmonic_wavenumbers_cm⁻¹": "48 61 66 82 86 100 112 117 126 134 140 150 160 163 169 185 193 197 213 223 232 246 269 278 292 344 362 376 387 397 408 417 442 484 490 496 499 502 507 525 559 608 626 751 808 852 864 904 909 911 931 990 1002 1015 1047 1114 1142 1210 1254 1568 1576 1587 1598 3004 3168 3347 3380 3736 3737 3739 3741 3778 3781 3818 3820", "B3LYP-D4_atoms_Å": "Bi 0.000 0.000 0.000; O -0.303 0.966 2.111; P 0.417 2.061 2.886; O 1.477 1.401 3.862; O 1.049 3.108 2.004; O -0.585 2.794 3.870; O 2.133 0.466 -0.167; P 3.248 0.763 0.855; O 4.629 0.322 0.234; O 3.057 0.058 2.164; O 3.373 2.326 1.014; O 0.094 0.488 -2.490; O 0.684 -2.166 -1.184; O 0.012 2.454 -0.446; O 0.903 -1.571 1.691; H 2.139 0.844 3.358; H -1.109 2.210 4.446; H 4.848 0.696 -0.638; H 2.531 2.744 1.380; H 0.710 -0.089 -2.972; H 0.411 1.394 -2.645; H 0.261 -2.261 -2.054; H 1.640 -2.191 -1.363; H 0.366 2.882 0.375; H -0.889 2.802 -0.558; H 1.185 -2.410 1.290; H 1.731 -1.140 2.024", "forms_compared_with_outer_waters": {"about": "Each is from its own search, and as DFT left it. Their free energies are by ωB97M-V and the learned potential's vibrations, and are unsure by about 10 kJ/mol. ", "forms": [{"form": "[Bi(H₂PO₄)₂(H₂O)₄]⁺", "spin": "singlet", "shape": "pentagonal pyramidal", "donors": {"phosphoryl O of H₂PO₄": 2, "H₂O": 4}, "the_ligands'_movable_protons_are_on": {"phosphoryl O": 4}, "free_energy_kJ_per_mol": 0}, {"form": "[Bi(H₂PO₄)₂(H₂O)₆]⁺", "spin": "singlet", "shape": "dodecahedral", "donors": {"phosphoryl O of H₂PO₄": 2, "H₂O": 6}, "the_ligands'_movable_protons_are_on": {"phosphoryl O": 4}, "free_energy_kJ_per_mol": 3}, {"form": "[Bi(H₂PO₄)₂(H₂O)₅]⁺", "spin": "singlet", "shape": "capped octahedral", "donors": {"phosphoryl O of H₂PO₄": 2, "H₂O": 5}, "the_ligands'_movable_protons_are_on": {"phosphoryl O": 4}, "free_energy_kJ_per_mol": 3}]}, "its_clusters_with_outer_waters": [{"hydrogen_bonds_given_to_the_outer_waters": 8, "hydrogen_bonds_taken_from_them": 5, "ωB97M-V_charge_on_them_e": 0.46, "B3LYP-D4_bonds_to_the_centre_Å": {"phosphoryl O of H₂PO₄": [2.171, 2.399], "H₂O": [2.469, 2.489, 2.505, 2.52]}, "ωB97M-V_chemical_potential_less_that_with_no_outer_waters_kJ_per_mol": -50.5}], "the_first_cluster's_B3LYP-D4_atoms_Å": "Bi 0.000 0.000 0.000; O -0.003 0.682 2.300; P 0.876 1.601 3.146; O 1.985 0.712 3.875; O 1.530 2.692 2.331; O 0.061 2.223 4.324; O 2.140 0.275 -0.239; P 3.399 0.371 0.639; O 4.615 -0.069 -0.224; O 3.320 -0.433 1.910; O 3.632 1.910 0.956; O 0.231 0.708 -2.408; O 0.217 -2.085 -1.372; O -0.032 2.468 0.070; O 0.840 -1.849 1.440; H 2.561 0.221 3.215; H -0.470 1.553 4.907; H 4.627 0.307 -1.209; H 2.870 2.305 1.494; H 1.003 0.239 -2.822; H 0.457 1.668 -2.478; H -0.302 -1.950 -2.204; H 1.155 -2.209 -1.631; H 0.548 2.739 0.823; H 0.346 2.888 -0.744; H 1.204 -2.644 0.975; H 1.622 -1.471 1.892; O 2.383 -0.511 -3.551; H 2.530 -1.371 -3.102; H 2.313 -0.713 -4.497; O 3.647 3.262 -1.613; H 3.689 2.988 -0.675; H 4.199 4.077 -1.698; O 4.227 -3.022 2.075; H 3.972 -2.071 2.018; H 5.121 -3.067 1.703; O 4.569 0.874 -2.556; H 4.258 1.793 -2.356; H 3.809 0.428 -3.000; O 1.240 -0.737 6.193; H 1.587 -0.321 5.375; H 1.278 -1.691 6.026; O -1.415 -1.309 -3.417; H -1.232 -1.537 -4.341; H -1.030 -0.417 -3.291; O 2.288 -3.950 0.438; H 3.041 -3.752 1.057; H 2.074 -4.888 0.552; O 3.034 -2.570 -1.779; H 2.802 -3.210 -1.062; H 3.616 -1.929 -1.337; O -1.188 0.486 5.728; H -1.597 -0.053 5.007; H -0.407 -0.046 6.016; O 1.037 3.296 -2.252; H 0.771 4.094 -2.732; H 2.014 3.369 -2.078; O 5.140 5.524 -1.982; H 6.092 5.341 -2.036; H 5.059 6.173 -1.264; O -2.021 -0.791 3.426; H -1.285 -0.316 2.972; H -1.768 -1.726 3.399"}], "run_times": ["a search by a learned potential (OrbMol-v2, with a cheap continuum), with single points by B3LYP-D4 in C-PCM water in PySCF (29 atoms): 504 s on 16 vCPUs (AMD EPYC).", "relaxation of the likeliest forms by B3LYP-D4 in C-PCM water, in PySCF, 2 runs (23 to 26 atoms): 314 to 1,792 s each on 8 vCPUs (AMD EPYC).", "a search by a learned potential (OrbMol-v2, with a cheap continuum), with single points and forces by B3LYP-D4 in C-PCM water in PySCF, 3 runs (26 to 33 atoms): 524 to 1,962 s each on 16 vCPUs (AMD EPYC, Intel Xeon).", "relaxation of the likeliest forms by B3LYP-D4 in C-PCM water, in PySCF, 2 runs (29 to 33 atoms): 1,420 to 1,979 s each on 16 vCPUs (AMD EPYC, Intel Xeon).", "a search by a learned potential (OrbMol-v2, with a cheap continuum), with single points by B3LYP-D4 in C-PCM water in PySCF, 2 runs (3 to 7 atoms): 18 to 44 s each on 8 vCPUs (AMD EPYC).", "relaxation of the likeliest forms by B3LYP-D4 in C-PCM water, in PySCF, 2 runs (3 to 7 atoms): 17 to 50 s each on 4 vCPUs (AMD EPYC).", "vibrations by B3LYP-D4 in C-PCM water, in PySCF, 2 runs (3 to 7 atoms): 5 to 67 s each on 4 vCPUs (AMD EPYC).", "def2-TZVPD single points in PySCF, in four functionals in SMD water, and in ωB97M-V also in C-PCM and a vacuum, 5 runs (3 to 23 atoms): 11 to 927 s each on 4 vCPUs (AMD EPYC).", "def2-TZVPD single points in PySCF, in four functionals in SMD water, and in ωB97M-V also in C-PCM and a vacuum, 10 runs (24 to 33 atoms): 556 to 2,107 s each on 8 vCPUs (AMD EPYC, Intel Xeon).", "vibrations by B3LYP-D4 in C-PCM water, in PySCF, 5 runs (23 to 29 atoms): 770 to 1,885 s each on 16 vCPUs (AMD EPYC, Intel Xeon).", "a search of outer waters by a learned potential (OrbMol-v2, with a cheap continuum), 8 runs (43 to 69 atoms): 651 to 1,730 s each on 32 vCPUs (AMD EPYC, Intel Xeon).", "relaxation with outer waters by B3LYP-D4 in C-PCM water, in PySCF, 5 runs (62 to 69 atoms): 884 to 1,297 s each on 32 vCPUs (AMD EPYC, Intel Xeon).", "def2-TZVPD single points in PySCF, in three functionals in SMD water, 3 runs (62 to 65 atoms): 1,237 to 1,565 s each on 32 vCPUs (AMD EPYC).", "vibrations with outer waters by B3LYP-D4 in C-PCM water, in PySCF, 11 runs (43 to 65 atoms): 1,238 to 6,101 s each on 32 vCPUs (AMD EPYC).", "relaxation with outer waters by B3LYP-D4 in C-PCM water, in PySCF, 3 runs (43 atoms): 320 to 361 s each on 16 vCPUs (AMD EPYC, Intel Xeon).", "def2-TZVPD single points in PySCF, in three functionals in SMD water, 3 runs (43 atoms): 411 to 801 s each on 16 vCPUs (AMD EPYC).", "vibrations by B3LYP-D4 in C-PCM water, in PySCF (30 atoms): 1,329 s on 32 vCPUs (Intel Xeon).", "a search for forms with more bound waters by a learned potential (OrbMol-v2, with a cheap continuum), with single points by B3LYP-D4 in C-PCM water in PySCF (33 atoms): 102 s on 16 vCPUs (AMD EPYC).", "def2-TZVPD single points in PySCF, in three functionals in SMD water, 2 runs (66 to 69 atoms): 1,071 to 1,194 s each on 60 vCPUs (Intel Xeon)."]}